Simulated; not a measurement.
{"formula": "LaCo2Ga2", "space_group": "I4/mmm", "property": "relaxed structure and formation energy", "method": {"name": "r²SCAN", "program": "dft", "known_error": "On magnetic metals in our tests, it missed measured formation enthalpies by 0.08 eV per atom and volumes by 2% on average. Its competing phases and elements may have used any of our builds. Put on one zero, their energies agreed within 0.13 meV per atom in nine of ten, but about one magnetic run in fifty ended in another state."}, "notes": ["A learned potential took the relaxation's first steps, and DFT finished it. No distortion of lower symmetry was looked for, except any that an order of spins or orbitals brings, so the crystal may be unstable against one.", "The hull is built from a list of measured and predicted phases of these elements, in the same method. Most of those were relaxed by a learned potential and then loosely by DFT, which in a few left the potential's cell as it was.", "In our tests the cohesive energies of 22 transition metals missed by 0.4 eV per atom on average, and a compound carries its elements' errors in proportion.", "The states at the Fermi level are averaged over about 0.1 eV.", "The formation energy is relative to double hcp La, ferromagnetic fcc Co (lower in r²SCAN than its usual form) and α-Ga.", "Our list of phases has no other structure of this formula, so none was compared.", "r²SCAN puts the magnetic metals Cr, Fe and Co too low in energy beside many of their compounds, so one that has been made can seem unstable, most of all where that element is among its competing phases. In our tests, the formation energies of CoSb, Co₂P, Zr₂Co, HfCo₂, FeGe, FeSi and Cr₃Si lay about 0.1 to 0.2 eV per atom above measured ones, but those of Pt's alloys with Cr or Fe (CrPt₃, FePt, FePt₃ and Fe₃Pt) lay about as far below.", "r²SCAN can give a metal moments that are too large, or that the real one lacks, and can choose the wrong order."], "structure": {"cell": {"a": 4.243, "c": 9.888}, "sites": [["La", "2a", 0, 0, 0], ["Co", "4d", 0, 0.5, 0.25], ["Ga", "4e", 0, 0, 0.3607]], "relaxed_in": "r²SCAN", "before_relaxation": {"source": "a calculated one from the Alexandria database", "space_group": "I4/mmm", "cell": {"a": 4.177, "c": 10.022}, "sites": [["La", "2a", 0, 0, 0], ["Co", "4d", 0, 0.5, 0.25], ["Ga", "4e", 0, 0, 0.3629]]}}, "values": {"formation_energy_eV_per_atom": -0.347, "energy_above_hull_meV_per_atom": 145, "cohesive_energy_eV_per_atom": 4.16, "band_gap_eV": 0.0, "states_at_fermi_level_per_eV_per_atom": 0.58, "unenhanced_sommerfeld_coefficient_mJ_per_K2_per_mol_of_atoms": 1.37, "density_g_per_cm3": 7.39, "volume_Å3_per_atom": 17.8, "magnetic_order": "antiferromagnetic", "kind_of_order_is_decided_in_this_method": true, "net_moment_μB_per_formula_unit": 0.0, "dimensions_of_bonding": 3, "is_polar": false, "nearest_neighbours_Å": {"Co–Ga": 2.39, "La–Co": 3.26}, "neighbours": {"La": "8 Co at 3.26 Å and 10 Ga (8 at 3.30 and 2 at 3.57 Å)", "Co": "4 Ga at 2.39 Å, 4 Co at 3.00 Å and 4 La at 3.26 Å", "Ga": "4 Co at 2.39 Å, 1 Ga at 2.75 Å and 5 La (4 at 3.30 and 1 at 3.57 Å)"}, "lowest_mixture_of_other_formulas": [{"formula": "LaGa2", "space_group": "P6/mmm", "share_of_atoms": 0.6, "formation_energy_eV_per_atom": -0.819, "structure_is_from": "the Materials Project"}, {"formula": "Co", "share_of_atoms": 0.4}], "energy_above_that_mixture_meV_per_atom": 145}, "notes_on_the_results": {"notes": ["The relaxed crystal is itself among the listed phases, one from Alexandria."]}, "run_times": {"relaxation_and_ground_state": ["The learned potential PET-OMat, first guess at the structure, which DFT may not use (5 atoms): 11 s on 4 vCPUs (AMD EPYC).", "r²SCAN single point, 23 runs: from 7 s (5 atoms, 400 k-points, light settings) to 36 s (5 atoms, 972 k-points, spin-polarised) on 4 vCPUs (AMD EPYC), summing to 6.0 min.", "r²SCAN single point, 2 runs (10 atoms, 256 k-points, spin-polarised, light settings): 9 to 11 s each on 16 vCPUs (AMD EPYC).", "r²SCAN relaxation, 4 runs (5 atoms): from 12 s (512 k-points, 5 steps) to 40 s (512 k-points, spin-polarised, 5 steps) on 4 vCPUs (AMD EPYC), summing to 1.7 min.", "r²SCAN relaxation (10 atoms, 240 k-points, spin-polarised, 7 steps): 31 s on 16 vCPUs (Intel Xeon).", "r²SCAN single point with band energies (5 atoms, 972 k-points, bands at 210 k-points, spin-polarised): 18 s on 16 vCPUs (AMD EPYC).", "Together these used 50 vCPU-minutes."]}}